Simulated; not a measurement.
{"formula": "Li2GaBS4", "space_group": "I-4", "property": "orbital make-up of the electronic states", "method": {"name": "r²SCAN, with Löwdin's projections of the states", "program": "our DFT code", "known_error": "In our tests on 61 crystals, our DFT code and VASP agreed within 0.05 eV on a centre and 1 point on a share nine times in ten, but another choice of orbitals often changes a share by 10 to 60% of itself, and typically moves a centre by 0.1 eV, or by 0.3 for an early metal's d and 0.7 for a metal's p."}, "notes": ["Our DFT code projects the states on free atoms' orbitals, made orthogonal by Löwdin's method, and our own script averages over energy, so counts and shares are approximate.", "A shell's centre is the mean energy of the middle 80% of its filled states, over all its element's atoms, and its marks are the means around their 10% and 90% points. Its count includes its share of the bonds, so a formally empty shell has one too.", "Energies are from the valence-band top, and states are counted down to −17 eV. A shell may have gaps between its marks, so its centre is a mean and needn't be a level. Weight in a distant band can pull a mark far out, and the centre too.", "The shares of the highest filled and the lowest empty state are means over any states that are degenerate with them. Those within 0.3 eV can differ, since a flatter band nearby can outweigh that state.", "The remaining notes are on the crystal's structure and ground state.", "The gap in r²SCAN is typically 20 to 30% too narrow, by our tests."], "caution": "Some of these results are doubtful; see the notes after them.", "values": {"filled_shells": {"Ga 4s": {"electrons_per_atom": 1.0, "centre_eV": -7.26, "lower_mark_eV": -13.1, "upper_mark_eV": -3.3}, "Ga 4p": {"electrons_per_atom": 1.7, "centre_eV": null, "lower_mark_eV": null, "upper_mark_eV": -1.4}, "B 2p": {"electrons_per_atom": 2.3, "centre_eV": null, "lower_mark_eV": null, "upper_mark_eV": -2.4}, "S 3p": {"electrons_per_atom": 4.7, "centre_eV": -2.21, "lower_mark_eV": -5.5, "upper_mark_eV": -0.5}}, "shares_within_0.3_eV_of_the_valence_band_top_percent": {"S 3p": 95, "Ga 4p": 1, "B 2p": 1, "the rest": 3}, "shares_within_0.3_eV_of_the_conduction_band_bottom_percent": {"Ga 4p": 24, "B 2p": 18, "S 3p": 10, "the rest": 48}, "shares_of_the_highest_filled_state_percent": {"S 3p": 97, "B 2p": 1, "Ga 4p": 1, "the rest": 2}, "shares_of_the_lowest_empty_state_percent": {"Ga 4p": 25, "B 2p": 18, "S 3p": 10, "the rest": 48}}, "structure": {"cell": {"a": 5.475, "c": 9.297}, "sites": [["Li", "2a", 0, 0, 0], ["Li", "2c", 0, 0.5, 0.25], ["Ga", "2b", 0, 0, 0.5], ["B", "2d", 0, 0.5, 0.75], ["S", "8g", 0.2021, 0.283, 0.6356]], "relaxed_in": "r²SCAN", "starting_structure": "a calculated one from the Alexandria database"}, "ground_state": {"method": "r²SCAN", "program": "our DFT code", "energy_above_hull_meV_per_atom": 16, "magnetic_order": "none"}, "notes_on_the_results": {"notes": ["Part of Ga 4p lies far down, among the s bands, which pull its lower mark down to −12.8 eV, and can pull its centre too, which comes out at −5.51 eV, so neither is given as a value.", "Part of B 2p lies far down, among the s bands, which pull its lower mark down to −12.3 eV, and can pull its centre too, which comes out at −6.33 eV, so neither is given as a value.", "The rest of the states lies in shells that aren't named, such as most elements' outer s, or in no orbital, as between the atoms. At the conduction-band bottom it is so large that the named shells are a poor description. Most metals' empty p shells aren't projected on, so their neighbours' counts and shares take in part of that weight."]}, "run_times": {"this_property": ["Our DFT code, r²SCAN single point with density of states (8 atoms, 6×6×6 k-mesh, 12×12×12 k-mesh for the density of states): 6 s on 16 vCPUs (AMD EPYC)."]}}